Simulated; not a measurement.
{"material": "amorphous SiO₂/largely crystalline HfO₂ with an oxide layer of 50% B and 50% Ba, at 10.9×10¹⁴ cations/cm²", "family": "thinner and thicker dipole layers between amorphous silica and largely crystalline hafnia", "design": {"dopant": "B", "codopant": "Ba", "share": 50, "cations": 12}, "added_cations_1e14_per_cm2": {"B": 5.44, "Ba": 5.44}, "method": "Learned potentials made this structure. NEP89 quenched the two films, and PET-MAD relaxed them, and then, with every mass set to 25 u, melted the middle of the stack at 5000 K, held it at 3200 K for 4.5 ps, cooled it to 1400 K in 9 ps and then to 100 K, and relaxed it. r²SCAN at 500 eV (PAW, Γ point, dipole correction) then relaxed it for up to 12 steps, towards 0.12 eV/Å. Atoms tagged 0 stayed where the potentials put them, and those tagged 2 moved as one body. The undoped stacks' and crystalline oxides' values were calculated beforehand in the DFT code, with the same PAW files. A threshold shift is the vacuum step of a blank, which is the same stack with a layer of HfO₂, less this stack's. The blank's layer has as many cations as this one. What HSE06 adds to the blank is taken from a blank with eight. No cell was tested for whether bonds still join the silica to the hafnia.", "check_against_measurements": "At this dose the method failed its check. With La, Al and Y, mean shifts from the blank were 0.37 V off, where predicting no shift gives 0.29, though the three came out in the measured order. From the stack with no layer, which wasn't the check's zero, they were 0.20 V off. The measured values were interpolated or scaled from other doses, and the other elements and quantities are unchecked at this one. No measured shift was compared for B. No measured shift was compared for Ba.", "limits": "There is no silicon channel, gate metal or fixed charge, and the layer was put at the interface by hand. The potentials have no explicit long-range electrostatics. PET-MAD's energies favour large dipoles more than r²SCAN's do, so it probably exaggerates differences between layers. The slab's free faces can set its gap. The melt's height is fixed by an assumed volume for each oxide, which the added thickness mostly repeats.", "note": "This is one small glass. Its step scatters from glass to glass by 0.6 to 1.2 V, depending on the layer, so only the mean of many is a prediction. A state's shares are as the DFT code divides it among the atoms, and another division would give other shares.", "zero_of_the_shifts": "The blank only adds HfO₂ to HfO₂, which should shift nothing, yet its vacuum step lies 0.41 ± 0.05 V from that of the stack with no layer, for an unknown cause. So the zero of these shifts is unsure by about that much, and those from the blank were mostly more negative than the measured ones.", "threshold_shift_of_all_cells_V": {"mean": -1.171, "standard_error": 0.091, "cells": 126, "mean_from_the_stack_with_no_layer": -0.758}, "r2SCAN": {"vacuum_step_hafnia_less_silica_eV": -2.18, "slab_gap_eV": 3.645, "highest_filled_state_shares": {"O": 0.94, "Si": 0.04, "Hf": 0.0, "B": 0.0, "Ba": 0.02}, "lowest_empty_state_shares": {"O": 0.4, "Si": 0.0, "Hf": 0.59, "B": 0.0, "Ba": 0.01}, "threshold_shift_V": 0.325, "largest_force_left_eV_per_angstrom": 0.317, "dopants": {"B": {"effective_coordination_number": 2.96, "oxygen_bond_angstrom": 1.371, "share_of_its_oxygens_on_Si": 0.6, "share_of_its_oxygens_on_Hf": 0.2}, "Ba": {"effective_coordination_number": 5.32, "oxygen_bond_angstrom": 2.688, "share_of_its_oxygens_on_Si": 0.61, "share_of_its_oxygens_on_Hf": 0.39}}, "Si_O_Si_bridges": 40, "oxygens_on_one_Si": 17, "O_O_bonds": 0}, "structure_from_the_learned_potentials": {"cell_angstrom": [10.5, 10.5, 31.0], "elements": "O O Si O O Si O Si Si O O O Si O O O O O O O O O O Si O O O O O Si Si O Si Si O O O O Si O O O O Si Si O Si Si Si O O Si Si O Si O O O Si O O O Si O Si O O Si O O O Si O O Hf O O O Hf O Hf O O O O O O Hf O O Hf O O O O O Hf O Hf O Hf O Hf O Hf Hf O Hf Hf Hf O Hf O O Hf O O Hf O Hf O Hf O O O O O O O O Hf Hf O Hf O O O O Hf O Hf O O O B O O Ba O O Ba O B O Ba B O O O B B O O B Ba Ba O O Ba O O", "tags": "101110010000011110111100011001100101111000100010100000101101001000011010121221211211122112111121122211222212222121212122112212211112111222211212111111111111111111111111111", "positions_angstrom": [[2.119, 7.432, 12.78], [4.267, 9.809, 9.03], [0.027, 4.647, 16.85], [2.747, 0.308, 15.805], [8.389, 9.355, 11.455], [1.011, 0.326, 6.982], [6.202, 9.382, 7.109], [8.092, 10.119, 14.904], [4.406, 6.244, 7.451], [1.91, 1.123, 5.881], [3.037, 5.492, 7.842], [6.726, 3.792, 5.422], [10.164, 8.204, 6.87], [1.206, 6.549, 10.099], [2.892, 0.747, 21.919], [9.038, 10.235, 13.582], [8.25, 3.31, 11.788], [7.624, 4.59, 7.84], [2.319, 9.205, 10.766], [2.195, 10.008, 13.38], [10.261, 3.056, 13.321], [2.961, 1.19, 10.387], [8.337, 10.475, 8.1], [10.288, 6.881, 9.411], [7.386, 8.302, 9.148], [1.873, 4.019, 9.609], [6.628, 7.477, 11.571], [5.408, 3.419, 7.703], [9.9, 5.67, 8.405], [1.709, 8.92, 12.237], [2.895, 0.762, 14.262], [10.489, 1.35, 7.688], [3.357, 1.663, 6.408], [1.399, 5.083, 10.751], [8.288, 2.269, 6.768], [1.521, 4.79, 17.374], [2.539, 5.113, 11.878], [0.191, 3.374, 15.819], [7.826, 7.949, 10.687], [9.252, 4.658, 5.918], [2.946, 2.609, 7.689], [0.332, 9.541, 6.257], [1.621, 4.844, 14.14], [2.288, 4.052, 8.017], [7.985, 3.82, 6.45], [8.599, 2.178, 9.404], [7.504, 2.495, 10.601], [4.647, 9.438, 7.489], [2.799, 10.335, 9.612], [0.233, 6.815, 6.235], [1.908, 10.267, 8.207], [6.268, 4.406, 8.693], [8.918, 1.454, 8.006], [4.84, 5.424, 6.085], [0.945, 3.392, 14.337], [10.433, 8.205, 8.484], [10.45, 4.728, 11.398], [6.458, 3.726, 10.11], [7.622, 9.087, 7.763], [9.146, 7.007, 10.536], [4.16, 0.255, 6.635], [5.475, 5.844, 8.66], [9.41, 4.139, 12.474], [4.175, 7.852, 7.241], [10.364, 5.351, 6.873], [8.543, 8.26, 6.71], [1.026, 4.237, 7.016], [2.652, 5.951, 13.395], [4.284, 5.494, 13.434], [4.233, 2.712, 5.492], [6.556, 1.369, 11.147], [5.255, 3.833, 6.107], [8.778, 6.155, 20.374], [6.802, 0.706, 25.518], [7.029, 2.46, 21.415], [6.806, 4.206, 25.528], [1.551, 0.704, 25.519], [0.144, 9.577, 19.906], [2.847, 9.446, 25.15], [0.362, 0.772, 21.836], [7.006, 5.819, 21.4], [9.572, 2.454, 23.759], [5.665, 2.459, 19.878], [8.151, 0.662, 21.376], [2.827, 6.77, 14.982], [9.244, 7.706, 25.571], [6.85, 5.952, 23.566], [4.441, 4.188, 20.104], [5.687, 4.197, 21.926], [6.847, 9.456, 23.561], [1.774, 5.818, 21.5], [5.654, 0.722, 21.94], [3.293, 6.271, 20.255], [6.112, 7.652, 21.831], [6.852, 2.462, 23.564], [8.027, 1.041, 15.903], [9.64, 4.236, 20.202], [1.599, 5.95, 23.566], [2.849, 2.45, 25.152], [6.803, 7.707, 25.52], [6.903, 9.469, 21.275], [8.22, 4.125, 21.708], [8.099, 9.452, 25.145], [4.319, 9.448, 23.759], [0.185, 0.704, 24.045], [8.1, 2.452, 25.149], [3.655, 7.271, 17.128], [8.1, 5.953, 25.152], [2.848, 5.948, 25.154], [0.184, 7.703, 24.046], [3.992, 7.7, 25.577], [4.274, 0.616, 20.42], [3.997, 4.198, 25.578], [9.436, 4.314, 17.997], [5.433, 7.7, 24.049], [0.815, 7.685, 21.763], [4.322, 5.95, 23.766], [9.635, 0.867, 20.023], [1.551, 7.7, 25.522], [0.188, 4.203, 24.049], [3.836, 4.521, 18.275], [1.59, 9.6, 21.374], [9.244, 0.7, 25.57], [9.571, 9.454, 23.753], [6.526, 5.146, 14.009], [3.992, 0.695, 25.572], [1.602, 2.46, 23.565], [3.015, 9.59, 20.031], [0.422, 4.193, 21.892], [2.963, 4.116, 21.579], [2.448, 6.216, 18.421], [5.438, 4.202, 24.053], [0.436, 2.474, 19.877], [1.813, 2.426, 21.442], [8.361, 2.609, 19.784], [4.324, 2.452, 23.765], [1.598, 9.451, 23.563], [9.247, 4.201, 25.572], [5.433, 0.7, 24.047], [6.085, 5.432, 19.678], [9.873, 7.639, 19.401], [1.555, 4.203, 25.527], [0.706, 5.694, 19.791], [9.572, 5.953, 23.762], [7.78, 5.564, 14.366], [6.749, 9.361, 14.752], [9.288, 0.784, 17.983], [5.629, 9.739, 12.263], [9.188, 9.651, 16.152], [4.285, 1.113, 13.601], [7.125, 3.116, 17.643], [3.157, 2.23, 19.824], [9.335, 9.536, 12.409], [8.197, 8.714, 19.973], [2.391, 2.34, 17.398], [3.835, 6.75, 15.871], [10.14, 6.044, 16.099], [2.027, 2.209, 14.256], [8.843, 5.244, 13.573], [8.894, 0.366, 16.789], [8.908, 6.55, 16.463], [8.731, 7.217, 17.63], [5.726, 9.847, 19.715], [5.292, 5.658, 14.318], [1.246, 8.716, 15.852], [4.222, 2.858, 11.621], [1.023, 7.646, 18.197], [7.863, 6.243, 15.598], [6.168, 7.807, 18.053], [5.087, 6.238, 15.563], [0.089, 9.01, 12.259]]}, "structure_after_r2SCAN": {"cell_angstrom": [10.5, 10.5, 31.0], "elements": "O O Si O O Si O Si Si O O O Si O O O O O O O O O O Si O O O O O Si Si O Si Si O O O O Si O O O O Si Si O Si Si Si O O Si Si O Si O O O Si O O O Si O Si O O Si O O O Si O O Hf O O O Hf O Hf O O O O O O Hf O O Hf O O O O O Hf O Hf O Hf O Hf O Hf Hf O Hf Hf Hf O Hf O O Hf O O Hf O Hf O Hf O O O O O O O O Hf Hf O Hf O O O O Hf O Hf O O O B O O Ba O O Ba O B O Ba B O O O B B O O B Ba Ba O O Ba O O", "tags": "101110010000011110111100011001100101111000100010100000101101001000011010121221211211122112111121122211222212222121212122112212211112111222211212111111111111111111111111111", "positions_angstrom": [[2.167, 7.31, 12.763], [4.267, 9.809, 9.03], [0.533, 4.488, 16.587], [3.056, 0.039, 15.686], [8.587, 9.347, 11.297], [1.011, 0.326, 6.982], [6.202, 9.382, 7.109], [8.376, 10.104, 14.868], [4.406, 6.244, 7.451], [1.91, 1.123, 5.881], [3.037, 5.492, 7.842], [6.726, 3.792, 5.422], [10.164, 8.204, 6.87], [1.238, 6.561, 10.044], [3.644, 0.388, 21.59], [8.997, 10.295, 13.402], [8.36, 3.273, 11.77], [7.624, 4.59, 7.84], [2.324, 9.08, 10.679], [2.527, 9.825, 13.249], [10.549, 2.84, 13.064], [2.93, 1.101, 10.45], [8.337, 10.475, 8.1], [10.288, 6.881, 9.411], [7.386, 8.302, 9.148], [1.896, 3.977, 9.589], [6.748, 7.524, 11.635], [5.408, 3.419, 7.703], [9.9, 5.67, 8.405], [1.819, 8.8, 12.176], [3.168, 0.564, 14.168], [10.489, 1.35, 7.688], [3.357, 1.663, 6.408], [1.493, 5.103, 10.677], [8.288, 2.269, 6.768], [2.088, 4.544, 16.921], [2.728, 5.149, 11.691], [0.431, 3.196, 15.58], [7.896, 7.949, 10.666], [9.252, 4.658, 5.918], [2.946, 2.609, 7.689], [0.332, 9.541, 6.257], [1.962, 4.573, 13.923], [2.288, 4.052, 8.017], [7.985, 3.82, 6.45], [8.599, 2.178, 9.404], [7.539, 2.526, 10.593], [4.647, 9.438, 7.489], [2.787, 10.285, 9.61], [0.233, 6.815, 6.235], [1.908, 10.267, 8.207], [6.268, 4.406, 8.693], [8.918, 1.454, 8.006], [4.84, 5.424, 6.085], [1.204, 3.164, 14.128], [10.433, 8.205, 8.484], [10.578, 4.72, 11.351], [6.49, 3.754, 10.122], [7.622, 9.087, 7.763], [9.166, 6.952, 10.544], [4.16, 0.255, 6.635], [5.475, 5.844, 8.66], [9.623, 3.988, 12.396], [4.175, 7.852, 7.241], [10.364, 5.351, 6.873], [8.543, 8.26, 6.71], [1.026, 4.237, 7.016], [2.891, 5.82, 13.244], [4.562, 5.362, 13.175], [4.233, 2.712, 5.492], [6.578, 1.405, 11.124], [5.255, 3.833, 6.107], [9.508, 5.878, 20.152], [7.566, 0.332, 25.203], [7.744, 2.113, 21.087], [7.569, 3.832, 25.213], [2.315, 0.33, 25.204], [1.082, 9.28, 19.538], [3.61, 9.072, 24.835], [1.106, 0.37, 21.536], [7.7, 5.456, 21.051], [10.336, 2.08, 23.444], [6.339, 2.098, 19.567], [8.882, 0.375, 21.217], [3.138, 6.527, 14.817], [10.008, 7.332, 25.256], [7.614, 5.578, 23.252], [5.103, 3.811, 19.797], [6.387, 3.839, 21.615], [7.611, 9.082, 23.246], [2.505, 5.433, 21.187], [6.376, 0.348, 21.624], [4.009, 5.901, 19.953], [6.898, 7.316, 21.476], [7.615, 2.088, 23.25], [8.598, 0.946, 15.918], [10.344, 3.851, 19.916], [2.363, 5.576, 23.252], [3.613, 2.076, 24.837], [7.567, 7.333, 25.205], [7.642, 9.175, 20.982], [8.924, 3.773, 21.379], [8.862, 9.078, 24.83], [5.083, 9.074, 23.444], [0.949, 0.33, 23.73], [8.863, 2.078, 24.834], [4.175, 7.067, 16.869], [8.863, 5.579, 24.837], [3.612, 5.574, 24.839], [0.948, 7.329, 23.731], [4.756, 7.326, 25.262], [5.022, 0.29, 20.083], [4.761, 3.824, 25.264], [10.047, 4.149, 17.822], [6.197, 7.326, 23.734], [1.52, 7.315, 21.397], [5.085, 5.576, 23.451], [10.316, 0.398, 19.79], [2.315, 7.326, 25.207], [0.952, 3.829, 23.734], [4.417, 4.155, 17.973], [2.407, 9.224, 21.046], [10.008, 0.326, 25.255], [10.334, 9.08, 23.438], [6.863, 5.138, 13.751], [4.756, 0.321, 25.257], [2.365, 2.086, 23.25], [3.872, 9.177, 19.745], [1.145, 3.813, 21.606], [3.68, 3.732, 21.295], [3.102, 5.814, 18.113], [6.202, 3.828, 23.738], [1.101, 2.09, 19.617], [2.518, 2.05, 21.137], [9.058, 2.196, 19.458], [5.088, 2.078, 23.45], [2.361, 9.077, 23.248], [10.011, 3.827, 25.258], [6.197, 0.326, 23.732], [6.831, 4.927, 19.338], [10.586, 7.358, 19.205], [2.318, 3.829, 25.212], [1.479, 5.203, 19.486], [10.336, 5.579, 23.448], [8.093, 5.428, 14.28], [6.992, 9.407, 14.997], [10.3, 0.434, 17.659], [5.723, 9.775, 12.113], [9.584, 9.448, 15.866], [4.556, 1.027, 13.579], [7.661, 3.082, 17.427], [3.837, 1.878, 19.512], [9.452, 9.552, 12.312], [9.166, 8.753, 19.752], [2.602, 1.987, 17.275], [4.243, 6.704, 15.56], [10.534, 5.866, 15.875], [2.216, 1.928, 14.131], [9.191, 5.024, 13.602], [9.566, 0.162, 16.598], [9.329, 6.342, 16.344], [9.233, 7.033, 17.493], [6.557, 9.6, 19.372], [5.636, 5.719, 13.93], [1.575, 8.434, 15.717], [4.252, 2.794, 11.583], [1.6, 7.219, 17.941], [8.191, 6.029, 15.56], [6.697, 8.011, 17.271], [5.506, 6.558, 15.026], [0.216, 9.044, 12.35]]}, "run_times": ["melt and quench of 2 cells with the learned potential PET-MAD, 64 runs (171 atoms): 2,115 to 7,243 s each on 4 vCPUs (AMD EPYC, Intel Xeon).", "r²SCAN relaxation, 126 runs (171 atoms): 145 to 894 s each on 16 vCPUs (AMD EPYC, Intel Xeon).", "HSE06 single point, 4 runs (171 atoms): 556 to 896 s each on 16 vCPUs (AMD EPYC, Intel Xeon)."]}